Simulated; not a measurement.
{"material": "NbCr₂ on F-terminated diamond(111)", "family": "contacts to diamond", "design": {"semiconductor": "diamond", "face": "(111)", "contact": "NbCr2", "termination": "F"}, "name": "NbCr₂ on F-terminated diamond(111)", "semiconductor": "diamond", "semiconductor_face": "(111)", "contact": "NbCr2", "contact_structure": "relaxed from COD 1524739", "contact_space_group": "Fd-3m", "spin": "none, so any magnetic order is left out", "terminating_element": "F", "segregated_element": null, "method": "Periodic cells of alternating semiconductor and contact, each with two interfaces and its own orientation of the contact, which takes the strain. The learned potential PET-MAD chose each cell's endings and arrangement. Our DFT code then relaxed all but the semiconductor's middle in r²SCAN (PAW, 480 eV). A barrier joins r²SCAN's Fermi level to the bulk's HSE06 band edges through the electrostatic potential in that middle, with spin–orbit coupling in the valence edge. It and the interface energy are means of the cell's two interfaces. The interface energy is against the bulk semiconductor and the strained contact, whose strain energy is the learned potential's, at the chemical potentials given, which are in the middle of any range that is left free, and against the pure element for any added atoms. That with no reservoir has each cell at the potentials that favour it least, of those that the two crystals allow. A relaxation has settled once its forces are under 0.12 eV/Å and the next step promises under 0.03 eV, or once they are under 0.35 eV/Å and two steps have gained under 0.03 eV.", "check_against_measurements": {"summary": "This method failed its comparison with measurements on such contacts. Against published hole barriers of 38 contacts on bare or terminated diamond, it was 0.62 eV off (root mean square), and 0.31 eV too high on average. The difference between two contacts or terminations was 0.66 eV off, which ties with the 0.67 eV of predicting none. Compounds and interface energies are unchecked. That comparison came before terminated faces were made to keep their order, and a rerun of most of those cases was no better. The calculated gap is 5.30 eV, against a measured 5.47 (as quoted by Baumann and Nemanich, Journal of Applied Physics 83, 2072, 1998). So these values are this method's, and aren't known to be a real contact's.", "properties": {}}, "notes": ["the interface energy includes the added atoms' binding, against their own gas or crystal, so it can be negative", "every interface is clean and at 0 K; the search lets the outer 3 to 4 Å of each crystal mix, which for a reactive metal can take up most or all of the contact, as that may be only 11 Å thick", "the search is short and can miss the lowest arrangement, and the barriers have no image lowering or band bending", "the k-mesh is shifted to leave out the zone's centre, so states at a band's very edge aren't sampled; a negative barrier means that the Fermi level lies in the band, and its size is rough", "VASP supplied the band edges' small steps from the k-mesh to the true extrema, and the spin–orbit shift", "each face has one terminating atom for each of its outer atoms, and the search favoured arrangements that keep that layer on it under the contact"], "caution": "Some of these results are doubtful; see the notes after them.", "electron_barrier_eV": 0.44, "hole_barrier_eV": 4.85, "hse06_band_gap_eV": 5.3, "interface_energy_J_per_m2": -2.94, "interface_energy_with_no_reservoir_J_per_m2": -2.92, "values_are": "means over the cells", "cells_without_a_result": 0, "barrier_standard_error_eV": 0.16, "barrier_standard_error_is": "from the 0.23 eV by which such a contact's cells usually scatter", "chemical_potentials_against_the_elements_eV": {"C": 0.0, "Nb": -0.04, "Cr": -0.02}, "cells": [{"contact_face": "(111)", "contact_strains_percent": [3.0, 3.0], "area_angstrom2": 22.0, "formula": "C88Cr13F8Nb8", "electron_barrier_eV": 0.48, "hole_barrier_eV": 4.82, "interface_energy_J_per_m2": -2.95, "rough_electron_barriers_at_the_semiconductors_upper_and_lower_faces_from_the_field_in_its_middle_eV": [0.42, 0.53], "k_mesh": [6, 6, 1], "largest_force_eV_per_angstrom": 0.199, "relaxation_settled": true, "thickest_mixed_layer_angstrom": 0.0, "contact_atoms": 21, "contact_atoms_over_3.6_angstrom_from_the_semiconductors": 21, "structure_from_the_learned_potential": {"lattice_angstrom": [[5.035, 0.0, 0.0], [-2.518, 4.361, 0.0], [-1.28, 2.123, 40.131]], "species": ["Cr", "Cr", "Cr", "Nb", "Cr", "Nb", "F", "F", "F", "F", "C", "C", "C", "C", "C", "C", "C", "C", "C", "C", "C", "C", "C", "C", "C", "C", "C", "C", "C", "C", "C", "C", "C", "C", "C", "C", "C", "C", "C", "C", "C", "C", "C", "C", "C", "C", "C", "C", "C", "C", "C", "C", "C", "C", "C", "C", "C", "C", "C", "C", "C", "C", "C", "C", "C", "C", "C", "C", "C", "C", "C", "C", "C", "C", "C", "C", "C", "C", "C", "C", "C", "C", "C", "C", "C", "C", "C", "C", "C", "C", "C", "C", "C", "C", "C", "C", "C", "C", "F", "F", "F", "F", "Nb", "Cr", "Nb", "Cr", "Cr", "Cr", "Nb", "Cr", "Nb", "Cr", "Cr", "Cr", "Nb", "Cr", "Nb"], "cartesian_positions_angstrom": [[1.266, 2.185, -16.169], [0.001, 4.37, -16.168], [3.773, 2.184, -16.172], [2.52, 4.37, -14.813], [-0.004, 2.927, -14.458], [2.518, 1.458, -13.91], [-2.522, 4.362, -11.913], [1.241, 2.183, -11.908], [-1.26, 2.18, -11.912], [-0.004, 4.346, -11.909], [2.505, 4.357, -10.513], [1.246, 2.174, -10.49], [3.761, 2.174, -10.492], [2.505, -0.003, -10.489], [-0.014, 2.902, -10.019], [1.243, 0.72, -10.017], [3.765, 0.719, -10.02], [2.503, 2.905, -10.022], [-0.008, 2.903, -8.47], [1.249, 0.721, -8.472], [3.77, 0.723, -8.471], [2.51, 2.904, -8.472], [-0.009, 1.449, -7.959], [2.509, 1.449, -7.964], [1.251, 3.63, -7.962], [-1.269, 3.63, -7.961], [-0.006, 1.45, -6.416], [2.511, 1.452, -6.418], [1.252, 3.631, -6.417], [-1.266, 3.63, -6.416], [1.251, 2.177, -5.907], [-0.008, -0.004, -5.907], [2.51, -0.003, -5.909], [3.769, 2.177, -5.906], [1.257, 2.178, -4.368], [-2.523, 4.359, -4.367], [2.513, 0.001, -4.368], [-1.264, 2.178, -4.365], [1.253, 0.723, -3.858], [-0.003, 2.906, -3.858], [3.772, 0.724, -3.852], [2.512, 2.906, -3.854], [1.259, 0.727, -2.313], [0.0, 2.907, -2.313], [3.777, 0.727, -2.313], [2.518, 2.907, -2.313], [2.518, 1.454, -1.799], [1.259, 3.634, -1.799], [0.0, 1.454, -1.799], [-1.259, 3.634, -1.799], [2.518, 1.454, -0.257], [1.259, 3.634, -0.257], [0.0, 1.454, -0.257], [-1.259, 3.634, -0.257], [-1.259, 2.18, 0.257], [-2.518, 4.361, 0.257], [1.259, 2.18, 0.257], [0.0, 4.361, 0.257], [-1.259, 2.18, 1.799], [-2.518, 4.361, 1.799], [1.259, 2.18, 1.799], [0.0, 4.361, 1.799], [0.0, 2.907, 2.313], [1.259, 0.727, 2.313], [2.518, 2.907, 2.313], [3.777, 0.727, 2.313], [0.002, 2.905, 3.855], [1.263, 0.726, 3.859], [2.52, 2.905, 3.856], [3.778, 0.727, 3.856], [0.005, 1.453, 4.369], [2.518, 1.452, 4.369], [1.264, 3.632, 4.367], [-1.256, 3.632, 4.37], [2.524, 1.451, 5.91], [0.005, 1.448, 5.907], [-1.254, 3.631, 5.912], [1.262, 3.632, 5.908], [1.261, 2.178, 6.422], [3.781, 2.177, 6.421], [2.522, 4.357, 6.422], [0.003, 4.358, 6.418], [1.263, 2.175, 7.966], [3.783, 2.178, 7.966], [0.004, 4.357, 7.964], [2.52, 4.357, 7.964], [2.519, 2.904, 8.475], [1.261, 0.723, 8.476], [0.006, 2.904, 8.477], [3.781, 0.722, 8.477], [2.518, 2.912, 10.024], [1.263, 0.724, 10.024], [0.006, 2.909, 10.027], [3.781, 0.724, 10.023], [-1.257, 3.633, 10.5], [2.523, 1.457, 10.496], [0.001, 1.454, 10.497], [1.26, 3.637, 10.513], [-1.259, 3.631, 11.915], [2.514, 1.44, 11.916], [1.258, 3.624, 11.913], [0.013, 1.434, 11.915], [3.765, 2.154, 13.914], [1.258, 0.692, 14.459], [1.248, 3.598, 14.815], [2.507, 1.411, 16.172], [-0.018, 1.412, 16.17], [-1.273, 3.581, 16.175], [1.243, 3.589, 17.638], [3.76, 2.134, 18.112], [1.241, 0.681, 18.568], [-0.018, 2.86, 20.067], [2.5, 2.86, 20.068], [3.757, 0.68, 20.067], [1.24, 0.681, 21.558], [1.24, 3.586, 22.022], [3.757, 2.134, 22.498]]}, "structure_relaxed_in_r2scan": {"lattice_angstrom": [[5.035, 0.0, 0.0], [-2.518, 4.361, 0.0], [-1.245, 2.128, 42.252]], "species": ["Cr", "Cr", "Cr", "Nb", "Cr", "Nb", "F", "F", "F", "F", "C", "C", "C", "C", "C", "C", "C", "C", "C", "C", "C", "C", "C", "C", "C", "C", "C", "C", "C", "C", "C", "C", "C", "C", "C", "C", "C", "C", "C", "C", "C", "C", "C", "C", "C", "C", "C", "C", "C", "C", "C", "C", "C", "C", "C", "C", "C", "C", "C", "C", "C", "C", "C", "C", "C", "C", "C", "C", "C", "C", "C", "C", "C", "C", "C", "C", "C", "C", "C", "C", "C", "C", "C", "C", "C", "C", "C", "C", "C", "C", "C", "C", "C", "C", "C", "C", "C", "C", "F", "F", "F", "F", "Nb", "Cr", "Nb", "Cr", "Cr", "Cr", "Nb", "Cr", "Nb", "Cr", "Cr", "Cr", "Nb", "Cr", "Nb"], "cartesian_positions_angstrom": [[1.226, 2.207, -17.43], [-0.032, 4.387, -17.449], [3.746, 2.207, -17.448], [2.49, 4.381, -16.008], [-0.022, 2.92, -15.713], [2.495, 1.468, -15.298], [-2.514, 4.361, -11.894], [1.258, 2.182, -11.893], [-1.255, 2.183, -11.894], [0.0, 4.359, -11.892], [2.517, 4.361, -10.535], [1.258, 2.181, -10.531], [3.778, 2.181, -10.532], [2.518, -0.001, -10.53], [0.0, 2.907, -10.026], [1.258, 0.727, -10.03], [3.778, 0.727, -10.028], [2.518, 2.907, -10.029], [0.0, 2.907, -8.48], [1.258, 0.727, -8.482], [3.778, 0.727, -8.481], [2.518, 2.908, -8.481], [0.0, 1.454, -7.965], [2.518, 1.454, -7.967], [1.259, 3.635, -7.966], [-1.258, 3.634, -7.966], [0.001, 1.452, -6.424], [2.518, 1.453, -6.424], [1.259, 3.633, -6.425], [-1.259, 3.634, -6.425], [1.258, 2.18, -5.91], [-0.001, -0.001, -5.91], [2.518, -0.001, -5.911], [3.778, 2.181, -5.911], [1.261, 2.178, -4.369], [-2.517, 4.36, -4.368], [2.517, 0.002, -4.369], [-1.26, 2.179, -4.369], [1.259, 0.726, -3.853], [0.001, 2.907, -3.857], [3.777, 0.726, -3.854], [2.518, 2.906, -3.854], [1.259, 0.727, -2.313], [0.0, 2.907, -2.313], [3.777, 0.727, -2.313], [2.518, 2.907, -2.313], [2.518, 1.454, -1.799], [1.259, 3.634, -1.799], [0.0, 1.454, -1.799], [-1.259, 3.634, -1.799], [2.518, 1.454, -0.257], [1.259, 3.634, -0.257], [0.0, 1.454, -0.257], [-1.259, 3.634, -0.257], [-1.259, 2.18, 0.257], [-2.518, 4.361, 0.257], [1.259, 2.18, 0.257], [0.0, 4.361, 0.257], [-1.259, 2.18, 1.799], [-2.518, 4.361, 1.799], [1.259, 2.18, 1.799], [0.0, 4.361, 1.799], [0.0, 2.907, 2.313], [1.259, 0.727, 2.313], [2.518, 2.907, 2.313], [3.777, 0.727, 2.313], [-0.001, 2.906, 3.854], [1.258, 0.725, 3.857], [2.518, 2.906, 3.854], [3.776, 0.726, 3.853], [-0.002, 1.454, 4.368], [2.518, 1.453, 4.368], [1.258, 3.633, 4.366], [-1.259, 3.632, 4.368], [2.518, 1.452, 5.91], [0.0, 1.452, 5.911], [-1.258, 3.633, 5.91], [1.259, 3.634, 5.908], [1.259, 2.181, 6.422], [3.776, 2.18, 6.423], [2.518, 4.359, 6.422], [0.0, 4.359, 6.423], [1.261, 2.179, 7.965], [3.777, 2.18, 7.965], [0.001, 4.36, 7.964], [2.519, 4.36, 7.963], [2.518, 2.908, 8.48], [1.26, 0.725, 8.476], [0.002, 2.907, 8.478], [3.778, 0.725, 8.478], [2.518, 2.908, 10.028], [1.26, 0.726, 10.024], [0.002, 2.908, 10.026], [3.778, 0.726, 10.027], [-1.257, 3.634, 10.53], [2.518, 1.453, 10.529], [0.002, 1.454, 10.528], [1.26, 3.634, 10.534], [-1.262, 3.633, 11.894], [2.517, 1.454, 11.893], [1.261, 3.632, 11.896], [-0.0, 1.451, 11.892], [3.738, 2.162, 14.974], [1.223, 0.707, 15.415], [1.231, 3.612, 15.711], [2.499, 1.43, 17.134], [-0.019, 1.428, 17.115], [-1.278, 3.609, 17.132], [1.237, 3.613, 18.521], [3.757, 2.157, 19.041], [1.234, 0.707, 19.501], [-0.018, 2.882, 20.97], [2.501, 2.882, 20.97], [3.76, 0.702, 20.97], [1.251, 0.697, 22.442], [1.244, 3.608, 22.897], [3.764, 2.153, 23.418]]}}, {"contact_face": "(111)", "contact_strains_percent": [3.0, 3.0], "area_angstrom2": 22.0, "formula": "C80Cr13F8Nb8", "electron_barrier_eV": 0.41, "hole_barrier_eV": 4.89, "interface_energy_J_per_m2": -2.94, "rough_electron_barriers_at_the_semiconductors_upper_and_lower_faces_from_the_field_in_its_middle_eV": [0.34, 0.48], "k_mesh": [6, 6, 1], "largest_force_eV_per_angstrom": 0.109, "relaxation_settled": true, "thickest_mixed_layer_angstrom": 0.0, "contact_atoms": 21, "contact_atoms_over_3.6_angstrom_from_the_semiconductors": 21, "structure_from_the_learned_potential": {"lattice_angstrom": [[5.035, 0.0, 0.0], [-2.518, 4.361, 0.0], [-3.81, 2.133, 38.089]], "species": ["Cr", "Cr", "Cr", "Nb", "Cr", "Nb", "F", "F", "F", "F", "C", "C", "C", "C", "C", "C", "C", "C", "C", "C", "C", "C", "C", "C", "C", "C", "C", "C", "C", "C", "C", "C", "C", "C", "C", "C", "C", "C", "C", "C", "C", "C", "C", "C", "C", "C", "C", "C", "C", "C", "C", "C", "C", "C", "C", "C", "C", "C", "C", "C", "C", "C", "C", "C", "C", "C", "C", "C", "C", "C", "C", "C", "C", "C", "C", "C", "C", "C", "C", "C", "C", "C", "C", "C", "C", "C", "C", "C", "C", "C", "F", "F", "F", "F", "Nb", "Cr", "Nb", "Cr", "Cr", "Cr", "Nb", "Cr", "Nb", "Cr", "Cr", "Cr", "Nb", "Cr", "Nb"], "cartesian_positions_angstrom": [[0.015, 2.923, -14.126], [3.796, 0.75, -14.122], [1.269, 0.751, -14.125], [2.533, 2.929, -12.767], [0.009, 4.374, -12.414], [0.014, 1.476, -11.866], [3.771, 0.739, -9.857], [1.272, 0.734, -9.86], [0.001, 2.926, -9.865], [2.521, 2.918, -9.856], [2.519, 2.913, -8.456], [1.259, 0.737, -8.442], [3.773, 0.736, -8.441], [-0.0, 2.914, -8.446], [-1.261, 3.643, -7.968], [1.261, 3.641, -7.971], [2.516, 1.464, -7.967], [-0.003, 1.461, -7.971], [-1.257, 3.64, -6.414], [1.257, 3.638, -6.418], [2.516, 1.462, -6.416], [0.001, 1.46, -6.415], [-0.001, 0.006, -5.907], [0.002, 4.37, -5.904], [1.259, 2.186, -5.902], [-1.258, 2.186, -5.902], [0.002, 0.003, -4.362], [2.519, 0.002, -4.361], [1.259, 2.182, -4.36], [-1.257, 2.184, -4.358], [1.262, 0.73, -3.851], [0.003, 2.91, -3.852], [3.777, 0.73, -3.851], [2.518, 2.909, -3.851], [1.259, 0.727, -2.313], [0.0, 2.907, -2.313], [3.777, 0.727, -2.313], [2.518, 2.907, -2.313], [2.518, 1.454, -1.799], [1.259, 3.634, -1.799], [0.0, 1.454, -1.799], [-1.259, 3.634, -1.799], [2.518, 1.454, -0.257], [1.259, 3.634, -0.257], [0.0, 1.454, -0.257], [-1.259, 3.634, -0.257], [-1.259, 2.18, 0.257], [-2.518, 4.361, 0.257], [1.259, 2.18, 0.257], [0.0, 4.361, 0.257], [-1.259, 2.18, 1.799], [-2.518, 4.361, 1.799], [1.259, 2.18, 1.799], [0.0, 4.361, 1.799], [0.0, 2.907, 2.313], [1.259, 0.727, 2.313], [2.518, 2.907, 2.313], [3.777, 0.727, 2.313], [0.005, 2.905, 3.854], [1.263, 0.724, 3.852], [2.523, 2.906, 3.849], [3.783, 0.726, 3.851], [2.523, 1.452, 4.363], [-1.256, 3.632, 4.366], [0.004, 1.451, 4.363], [1.264, 3.634, 4.365], [-1.25, 3.632, 5.907], [2.524, 1.451, 5.907], [0.011, 1.452, 5.904], [1.267, 3.629, 5.909], [2.526, -0.002, 6.415], [-1.251, 2.176, 6.413], [1.267, 2.177, 6.418], [0.007, -0.001, 6.414], [2.529, -0.004, 7.96], [3.788, 2.178, 7.955], [1.27, 2.177, 7.959], [5.046, -0.003, 7.957], [0.01, 2.902, 8.471], [3.788, 0.726, 8.47], [1.268, 0.724, 8.473], [2.529, 2.903, 8.468], [2.53, 2.904, 10.024], [0.014, 2.904, 10.025], [3.791, 0.723, 10.024], [1.27, 0.724, 10.029], [2.529, 1.45, 10.5], [-1.246, 3.632, 10.494], [0.012, 1.452, 10.501], [1.271, 3.632, 10.511], [1.277, 3.633, 11.91], [2.54, 1.456, 11.916], [-1.241, 3.624, 11.907], [0.008, 1.458, 11.917], [1.252, 0.721, 13.919], [-1.259, 2.179, 14.46], [1.252, 3.624, 14.816], [-1.27, 3.618, 16.174], [2.501, 1.432, 16.173], [-0.005, 1.432, 16.177], [1.245, 3.614, 17.641], [1.244, 0.707, 18.114], [3.761, 2.16, 18.571], [2.503, 4.34, 20.069], [1.242, 2.158, 20.07], [-0.015, 4.339, 20.07], [3.76, 2.159, 21.56], [1.242, 3.611, 22.023], [1.241, 0.705, 22.502]]}, "structure_relaxed_in_r2scan": {"lattice_angstrom": [[5.035, 0.0, 0.0], [-2.518, 4.361, 0.0], [-3.824, 2.085, 40.032]], "species": ["Cr", "Cr", "Cr", "Nb", "Cr", "Nb", "F", "F", "F", "F", "C", "C", "C", "C", "C", "C", "C", "C", "C", "C", "C", "C", "C", "C", "C", "C", "C", "C", "C", "C", "C", "C", "C", "C", "C", "C", "C", "C", "C", "C", "C", "C", "C", "C", "C", "C", "C", "C", "C", "C", "C", "C", "C", "C", "C", "C", "C", "C", "C", "C", "C", "C", "C", "C", "C", "C", "C", "C", "C", "C", "C", "C", "C", "C", "C", "C", "C", "C", "C", "C", "C", "C", "C", "C", "C", "C", "C", "C", "C", "C", "F", "F", "F", "F", "Nb", "Cr", "Nb", "Cr", "Cr", "Cr", "Nb", "Cr", "Nb", "Cr", "Cr", "Cr", "Nb", "Cr", "Nb"], "cartesian_positions_angstrom": [[0.025, 2.983, -15.337], [3.801, 0.802, -15.336], [1.284, 0.802, -15.321], [2.54, 2.984, -13.904], [0.02, 4.439, -13.611], [0.019, 1.532, -13.179], [3.773, 0.73, -9.831], [1.261, 0.728, -9.834], [-0.002, 2.912, -9.834], [2.52, 2.909, -9.832], [2.518, 2.91, -8.472], [1.258, 0.73, -8.471], [3.776, 0.73, -8.469], [-0.0, 2.91, -8.471], [-1.259, 3.637, -7.968], [1.258, 3.636, -7.969], [2.516, 1.457, -7.968], [-0.0, 1.457, -7.968], [-1.259, 3.636, -6.421], [1.258, 3.636, -6.422], [2.518, 1.454, -6.421], [-0.001, 1.455, -6.421], [-0.001, 0.001, -5.908], [-0.0, 4.362, -5.908], [1.259, 2.182, -5.91], [-1.259, 2.182, -5.907], [0.0, 0.002, -4.368], [2.517, 0.001, -4.367], [1.258, 2.181, -4.368], [-1.259, 2.182, -4.366], [1.258, 0.728, -3.854], [0.0, 2.908, -3.854], [3.777, 0.728, -3.854], [2.517, 2.909, -3.855], [1.259, 0.727, -2.313], [0.0, 2.907, -2.313], [3.777, 0.727, -2.313], [2.518, 2.907, -2.313], [2.518, 1.454, -1.799], [1.259, 3.634, -1.799], [0.0, 1.454, -1.799], [-1.259, 3.634, -1.799], [2.518, 1.454, -0.257], [1.259, 3.634, -0.257], [0.0, 1.454, -0.257], [-1.259, 3.634, -0.257], [-1.259, 2.18, 0.257], [-2.518, 4.361, 0.257], [1.259, 2.18, 0.257], [0.0, 4.361, 0.257], [-1.259, 2.18, 1.799], [-2.518, 4.361, 1.799], [1.259, 2.18, 1.799], [0.0, 4.361, 1.799], [0.0, 2.907, 2.313], [1.259, 0.727, 2.313], [2.518, 2.907, 2.313], [3.777, 0.727, 2.313], [0.0, 2.908, 3.854], [1.26, 0.727, 3.854], [2.518, 2.906, 3.855], [3.776, 0.727, 3.854], [2.518, 1.453, 4.37], [-1.259, 3.634, 4.369], [-0.0, 1.454, 4.368], [1.259, 3.634, 4.368], [-1.259, 3.634, 5.91], [2.518, 1.454, 5.91], [0.0, 1.454, 5.908], [1.259, 3.634, 5.91], [2.517, 0.0, 6.424], [-1.258, 2.18, 6.424], [1.259, 2.18, 6.425], [0.001, 0.001, 6.425], [2.518, -0.0, 7.966], [3.777, 2.181, 7.965], [1.259, 2.18, 7.966], [5.036, -0.0, 7.966], [0.0, 2.907, 8.478], [3.777, 0.727, 8.478], [1.259, 0.727, 8.48], [2.518, 2.907, 8.478], [2.518, 2.907, 10.026], [0.0, 2.907, 10.026], [3.777, 0.727, 10.026], [1.259, 0.728, 10.029], [2.518, 1.454, 10.527], [-1.259, 3.635, 10.528], [-0.001, 1.453, 10.529], [1.26, 3.635, 10.529], [1.262, 3.631, 11.892], [2.519, 1.457, 11.893], [-1.26, 3.63, 11.895], [-0.002, 1.455, 11.896], [1.25, 0.697, 14.87], [-1.271, 2.152, 15.312], [1.242, 3.608, 15.609], [-1.281, 3.613, 17.028], [2.495, 1.432, 17.028], [-0.022, 1.432, 17.012], [1.24, 3.611, 18.411], [1.238, 0.705, 18.932], [3.759, 2.157, 19.393], [2.494, 4.342, 20.859], [1.235, 2.16, 20.86], [-0.024, 4.341, 20.859], [3.746, 2.165, 22.327], [1.234, 3.615, 22.785], [1.232, 0.71, 23.308]]}}], "notes_on_the_results": {"notes": ["at electron barriers under 0.36 eV the Fermi level is inside r²SCAN's own conduction band, whose electrons may hold the barrier up"]}, "run_times": ["structure search with the learned potential PET-MAD, 2 runs (109 to 117 atoms): 633 s each on 16 vCPUs (AMD EPYC, Intel Xeon).", "r²SCAN relaxation in our DFT code, 2 runs (109 to 117 atoms): 469 to 554 s each on 16 vCPUs (Intel Xeon).", "r²SCAN single point in our DFT code, 2 runs (109 to 117 atoms): 530 to 575 s each on 16 vCPUs (Intel Xeon)."]}